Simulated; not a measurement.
{"formula": "Nd(HF)(BF4)2F", "space_group": "P2_1/m", "property": "dielectric response", "method": {"name": "r²SCAN perturbation theory, at 0 K", "program": "our DFT code", "known_error": "In our tests against measurements, in r²SCAN, electronic permittivities of main-group and closed-shell compounds were typically 4% too high (65 crystals), and static ones under 20 were 4% off (85, mostly measured at room temperature), but no tested crystal was molecular or hydrogen-bonded or had 4f in the core without being an oxide."}, "notes": ["Any group that turns in the real crystal, and would add to the static permittivity, is held here in one orientation.", "The indices and the reflectance, at normal incidence, hold well below the gap and above the vibrations, and the polarisability is by Clausius and Mossotti's relation. A single permittivity is a mean over directions, and the single index and the reflectance follow from the mean electronic permittivity. The principal indices are listed lowest first, and the birefringence is their spread.", "Tensors have x along a and y in the plane of a and b, and a Born tensor is that of the atom at its site's listed position, with a row for each direction of the field. An element's sites are numbered in the structure's order.", "The listed frequencies are harmonic, at Γ and transverse, with each degenerate set given once. Stability away from Γ wasn't calculated.", "The remaining notes are on the crystal's structure and ground state.", "Nd is calculated as trivalent, with its 4f electrons held in the core, so their moment and levels are left out. Its PAW file is pslibrary's, regenerated with an added f projector that was set by agreement with VASP.", "The gap in r²SCAN is usually too narrow, but the 4f levels that are left out, above all Pr's and Tb's, can really lie inside a wide gap, and make the real one narrower still."], "caution": "Some of these results are doubtful; see the notes after them.", "structure": {"cell": {"a": 7.143, "b": 5.878, "c": 8.719, "beta": 112.97}, "sites": [["Nd", "2e", 0.2345, 0.25, 0.1574], ["B", "2e", 0.4219, 0.25, 0.8108], ["B", "2e", 0.739, 0.25, 0.5495], ["H", "2e", 0.9447, 0.25, 0.3616], ["F", "2a", 0, 0, 0], ["F", "2e", 0.2796, 0.25, 0.8868], ["F", "2e", 0.3298, 0.25, 0.6421], ["F", "2e", 0.5735, 0.25, 0.396], ["F", "2e", 0.9506, 0.25, 0.2532], ["F", "2e", 0.9196, 0.25, 0.524], ["F", "4f", 0.2683, 0.556, 0.3593], ["F", "4f", 0.4516, 0.5557, 0.1317]], "relaxed_in": "r²SCAN", "starting_structure": "a calculated one from the Materials Project"}, "values": {"static_permittivity": 5.45, "electronic_permittivity": 1.99, "ionic_permittivity": 3.46, "refractive_index": 1.41, "principal_refractive_indices": [1.406, 1.413, 1.415], "birefringence": 0.008, "reflectance_below_the_gap": 0.029, "electronic_polarisability_Å3_per_formula_unit": 10.0, "static_permittivity_tensor": [[5.25, 0, -0.36], [0, 6.12, 0], [-0.36, 0, 4.99]], "electronic_permittivity_tensor": [[1.98, 0, 0], [0, 2.0, 0], [0, 0, 2.0]], "born_charges_e": [{"site": "Nd", "mean": 3.95, "tensor": [[3.81, 0, 0.19], [0, 4.2, 0], [0.29, 0, 3.85]]}, {"site": "B1", "mean": 2.51, "tensor": [[2.6, 0, 0.02], [0, 2.58, 0], [-0.25, 0, 2.35]]}, {"site": "B2", "mean": 2.57, "tensor": [[2.47, 0, 0.12], [0, 2.6, 0], [-0.18, 0, 2.65]]}, {"site": "H", "mean": 0.81, "tensor": [[0.79, 0, -0.64], [0, 0.43, 0], [-0.41, 0, 1.19]]}, {"site": "F1", "mean": -1.29, "tensor": [[-1.12, -0.6, -0.52], [-0.67, -1.51, -0.73], [-0.55, -0.67, -1.23]]}, {"site": "F2", "mean": -0.99, "tensor": [[-1.41, 0, 0.58], [0, -0.57, 0], [0.56, 0, -0.99]]}, {"site": "F3", "mean": -0.82, "tensor": [[-0.61, 0, -0.06], [0, -0.6, 0], [-0.01, 0, -1.25]]}, {"site": "F4", "mean": -1.0, "tensor": [[-0.92, 0, -0.6], [0, -0.58, 0], [-0.55, 0, -1.49]]}, {"site": "F5", "mean": -0.79, "tensor": [[-0.99, 0, 0.48], [0, -0.46, 0], [0.39, 0, -0.92]]}, {"site": "F6", "mean": -0.94, "tensor": [[-1.41, 0, 0.38], [0, -0.52, 0], [0.42, 0, -0.89]]}, {"site": "F7", "mean": -1.0, "tensor": [[-0.61, 0.19, 0.13], [0.23, -1.38, -0.58], [0.21, -0.61, -1.02]]}, {"site": "F8", "mean": -1.01, "tensor": [[-1.0, -0.59, -0.1], [-0.6, -1.41, -0.21], [-0.07, -0.16, -0.61]]}], "infrared_active_frequencies_cm-1": [34, 69, 84, 92, 96, 116, 119, 131, 143, 144, 148, 157, 169, 172, 181, 184, 191, 201, 315, 335, 349, 353, 376, 422, 494, 510, 516, 531, 537, 538, 547, 671, 776, 795, 845, 938, 1006, 1010, 1046, 1098, 1177, 3285], "permittivity_that_each_adds": [0.21, 0.02, 0.0, 0.06, 0.01, 0.12, 0.27, 0.22, 0.36, 0.15, 0.1, 0.12, 0.41, 0.17, 0.28, 0.02, 0.05, 0.05, 0.0, 0.0, 0.0, 0.0, 0.0, 0.11, 0.11, 0.01, 0.0, 0.0, 0.0, 0.01, 0.01, 0.06, 0.01, 0.01, 0.04, 0.07, 0.09, 0.09, 0.06, 0.07, 0.04, 0.02], "other_optical_frequencies_cm-1": [43, 64, 72, 83, 91, 111, 112, 127, 140, 144, 155, 160, 165, 175, 184, 192, 200, 316, 348, 351, 377, 379, 516, 518, 524, 524, 530, 535, 701, 780, 803, 824, 964, 965, 1028, 1033, 1092, 1207, 3278], "highest_polar_longitudinal_frequency_cm-1": 3339}, "ground_state": {"method": "r²SCAN", "program": "our DFT code", "energy_above_hull_meV_per_atom": 0, "magnetic_order_without_4f_moments": "none"}, "notes_on_the_results": {"notes": ["Of the 3.46 that the ions add to the mean permittivity, 0.41 comes from the vibration at 169 cm⁻¹ (kinetic energy 71% F and 25% Nd), 0.36 from that at 143 cm⁻¹ (79% F and 20% Nd) and 0.28 from that at 181 cm⁻¹ (83% F and 14% Nd). The lowest vibration that adds 0.1 or more is at 34 cm⁻¹ (100% F), and adds 0.21. The polar vibrations' mean frequency, weighted by what each adds and taken over inverse squares, is 106 cm⁻¹.", "The lowest optical vibration's kinetic energy is 100% F, and the highest one's 95% H.", "A proton lies in a short hydrogen bond, which harmonic vibrations describe poorly.", "The structure's symmetry forbids piezoelectricity."]}, "run_times": {"this_property": ["Our DFT code, r²SCAN DFPT Γ-point phonons, permittivity and Born charges with their ground state (28 atoms, 30 k-points): 12 min on 16 vCPUs (AMD EPYC)."]}}